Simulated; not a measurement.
{"formula": "LiPd3Al", "space_group": "Cmcm", "property": "relaxed structure and formation energy", "method": {"name": "r²SCAN", "program": "dft", "known_error": "On alloys and other crystals with few anions or none in our tests, it missed measured formation enthalpies by 0.05 eV per atom and volumes by 1.5% on average. Its competing phases and elements may have used any of our builds. Put on one zero, their energies agreed within 0.13 meV per atom in nine of ten, but about one magnetic run in fifty ended in another state."}, "notes": ["A learned potential took the relaxation's first steps, and DFT finished it. No distortion of lower symmetry was looked for, except any that an order of spins or orbitals brings, so the crystal may be unstable against one.", "The hull is built from a list of measured and predicted phases of these elements, in the same method. Most of those were relaxed by a learned potential and then loosely by DFT, which in a few left the potential's cell as it was.", "In our tests the cohesive energies of 22 transition metals missed by 0.4 eV per atom on average, and a compound carries its elements' errors in proportion.", "The states at the Fermi level are averaged over about 0.1 eV.", "A label such as Pd1 counts that element's sites, in the structure's order.", "The formation energy is relative to bcc Li, fcc Pd (ferromagnetic in r²SCAN, unlike the real metal; the moments lower that metal by about 10 meV per Pd atom) and fcc Al.", "Our list of phases has no other structure of this formula, so none was compared."], "values": {"formation_energy_eV_per_atom": -0.703, "energy_above_hull_meV_per_atom": 0, "cohesive_energy_eV_per_atom": 4.2, "band_gap_eV": 0.0, "states_at_fermi_level_per_eV_per_atom": 0.25, "unenhanced_sommerfeld_coefficient_mJ_per_K2_per_mol_of_atoms": 0.59, "density_g_per_cm3": 8.59, "volume_Å3_per_atom": 13.65, "magnetic_order": "none", "dimensions_of_bonding": 3, "is_polar": false, "nearest_neighbours_Å": {"Li–Pd": 2.52, "Pd–Al": 2.53}, "neighbours": {"Li": "8 Pd (2 at 2.52, 2 at 2.53 and 4 at 2.60 Å) and 4 Al at 2.91 Å", "Pd1": "2 Li at 2.52 Å, 2 Al at 2.53 Å and 9 Pd (4 at 2.84, 4 at 2.91 and 1 at 3.05 Å)", "Pd2": "4 Al (2 at 2.59 and 2 at 2.60 Å), 4 Li at 2.60 Å and 6 Pd (4 at 2.91 and 2 at 3.05 Å)", "Pd3": "2 Li at 2.53 Å, 2 Al at 2.53 Å and 9 Pd (4 at 2.84, 4 at 2.91 and 1 at 3.05 Å)", "Al": "8 Pd (4 at 2.53, 2 at 2.59 and 2 at 2.60 Å) and 4 Li at 2.91 Å"}, "lowest_mixture_of_other_formulas": [{"formula": "LiPd6Al2", "space_group": "P4_2/mnm", "share_of_atoms": 0.6, "formation_energy_eV_per_atom": -0.691, "structure_is_by_analogy": true}, {"formula": "Li2Pd3Al", "space_group": "P-3m1", "share_of_atoms": 0.4, "formation_energy_eV_per_atom": -0.705, "structure_is_from": "OQMD"}], "energy_above_that_mixture_meV_per_atom": -6}, "structure": {"cell": {"a": 4.111, "b": 16.123, "c": 4.118}, "sites": [["Li", "4c", 0, 0.1516, 0.25], ["Pd", "4c", 0, 0.5607, 0.25], ["Pd", "4c", 0, 0.7498, 0.25], ["Pd", "4c", 0, 0.9392, 0.25], ["Al", "4c", 0, 0.3481, 0.25]], "relaxed_in": "r²SCAN", "before_relaxation": {"source": "a guess, made by putting other elements into another crystal's structure, and relaxing or resizing it with learned potentials", "space_group": "Cmcm", "cell": {"a": 4.142, "b": 15.922, "c": 4.151}, "sites": [["Li", "4c", 0, 0.1507, 0.25], ["Pd", "4c", 0, 0.5606, 0.25], ["Pd", "4c", 0, 0.75, 0.25], ["Pd", "4c", 0, 0.9394, 0.25], ["Al", "4c", 0, 0.3484, 0.25]]}}, "notes_on_the_results": {"notes": ["The relaxed crystal is itself among the listed phases, one built by analogy with a form of LiAu₃Al.", "No lower state came from starting with parallel spins.", "Its electrons could fill whole bands, but these overlap the next by at least 1.49 eV."]}, "run_times": {"relaxation_and_ground_state": ["The learned potential PET-MAD, first guess at the structure, which DFT may not use (10 atoms): 10 s on 4 vCPUs (AMD EPYC).", "r²SCAN single point, 5 runs (10 atoms): from 5 s (280 k-points, light settings) to 13 s (630 k-points) on 4 vCPUs (AMD EPYC), summing to 45 s.", "r²SCAN relaxation (10 atoms, 270 k-points, 6 steps): 9 s on 16 vCPUs (AMD EPYC).", "r²SCAN single point with band energies (10 atoms, 320 k-points, bands at 281 k-points): 8 s on 16 vCPUs (AMD EPYC).", "Together these used 8.2 vCPU-minutes."]}}